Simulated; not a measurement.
{"formula": "Sr3Pd6Sn2", "space_group": "Im-3m", "property": "Bader charges", "method": {"name": "r²SCAN, with Bader's analysis of the density", "program": "our DFT code", "known_error": "In our tests on over 100 crystals, our DFT code's and VASP's mean charges of an element differed by 0.01 e in the median, and by about 0.3 e at most, in perchlorates, where our DFT code's match a calculation with all the electrons."}, "notes": ["A Bader charge is not an oxidation state: in a salt it's usually smaller, and in an alloy it also counts how the atoms share the space.", "Our own script averages the atoms' charges, and gives any maximum of the density on a bond between two like atoms of a non-metal or metalloid to those atoms.", "Electrons between the atoms, as in an electride, count as an atom's unless the density has a maximum there.", "The values leave out spin–orbit coupling."], "structure": {"cell": {"a": 9.981}, "sites": [["Sr", "12e", 0.306, 0, 0], ["Pd", "24h", 0, 0.3241, 0.3241], ["Sn", "8c", 0.25, 0.25, 0.25]], "relaxed_in": "r²SCAN", "starting_structure": "a calculated one from the Alexandria database"}, "values": {"mean_charges_e": {"Sr": 1.32, "Pd": -0.67, "Sn": 0.05}, "mean_basin_volumes_Å3": {"Sr": 20.6, "Pd": 21.9, "Sn": 26.8}, "electrons_outside_the_atoms_per_formula_unit": 0.04}, "ground_state": {"method": "r²SCAN", "program": "our DFT code", "energy_above_hull_meV_per_atom": 49, "magnetic_order": "none"}, "notes_on_the_results": {"notes": ["The density has maxima away from the nuclei, whose 0.04 electrons per formula unit belong to no atom."]}, "run_times": {"this_property": ["Our DFT code, r²SCAN single point with Bader charges (22 atoms, 6×6×6 k-mesh): 1.9 min on 4 vCPUs (Intel Xeon)."]}}